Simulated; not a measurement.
{"formula": "LaNiSb2", "space_group": "I4/mmm", "property": "plasma frequency and Fermi velocity", "method": {"name": "r²SCAN", "program": "The DFT code and BoltzTraP2 26.3.1", "known_error": "In our tests on 28 metals, its plasma frequencies missed the measured ones by 13% in the median and were mostly too high, most of all in the magnets Fe and FeSn, at 1.7 and 2.6 times the measured."}, "notes": ["BoltzTraP2 interpolated the bands from 5061 irreducible k-points. The sums over the Fermi surface are at 300 K, without spin–orbit coupling. The plasma frequency is Drude's, unscreened. All electrons are taken to have one mean free path λ, which isn't calculated. Correlations that make electrons heavier are left out."], "caution": "The crystal's structure or ground state is in some doubt; see the notes after the results.", "values": {"plasma_frequency_eV": 3.67, "rms_fermi_velocity_1e5_m_per_s": 4.4, "resistivity_times_mean_free_path_1e-16_ohm_m2": 18.5, "lowest_plasma_frequency_eV": 1.83, "highest_plasma_frequency_eV": 4.31, "resistivity_times_mean_free_path_along_best_axis_1e-16_ohm_m2": 13.8, "resistivity_times_mean_free_path_along_worst_axis_1e-16_ohm_m2": 55.7}, "structure": {"cell": {"a": 4.431, "c": 20.099}, "sites": [["La", "4e", 0, 0, 0.1284], ["Ni", "4d", 0, 0.5, 0.25], ["Sb", "4c", 0, 0.5, 0], ["Sb", "4e", 0, 0, 0.3117]], "relaxed_in": "r²SCAN", "starting_structure": "a calculated one from the Alexandria database"}, "ground_state": {"method": "r²SCAN", "program": "dft", "energy_above_hull_meV_per_atom": 54, "magnetic_order": "none"}, "notes_on_the_results": {"notes": ["The plasma frequency is 4.31 eV in the ab plane and 1.83 along c, with a root mean square of 3.67. On their own k-mesh, these sums have 0.66 states per eV and atom at the Fermi level.", "The resistivity times λ is 13.8 × 10⁻¹⁶ Ω m² in the ab plane and 55.7 along c, with a harmonic mean of 18.5.", "The remaining notes are on the crystal's structure and ground state.", "Another structure of this formula, one from the Materials Project in space group P4/nmm, lies 10 meV per atom below the crystal."]}, "run_times": {"this_property": ["r²SCAN single point with band energies, 2 runs (8 atoms, 243 k-points): 22 s (bands at 60 k-points) and 28 s (bands at 108 k-points) on 4 vCPUs (AMD EPYC).", "r²SCAN single point with band energies, 12 runs (8 atoms, 243 k-points): from 11 s (bands at 264 k-points) to 34 s (bands at 1,687 k-points) on 16 vCPUs (AMD EPYC), summing to 4.2 min.", "BoltzTraP2, band interpolation and Boltzmann transport, 5 runs (8 atoms, 6 bands): from 3 s (60 irreducible k-points) to 22 s (1,826 irreducible k-points) on 4 vCPUs (Intel Xeon), summing to 38 s.", "BoltzTraP2, band interpolation and Boltzmann transport (8 atoms, 6 bands, 5,061 irreducible k-points): 2.4 min on 32 vCPUs (AMD EPYC).", "Together these used 2.5 vCPU-hours."]}}